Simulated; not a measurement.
{"formula": "C13H12F3N5", "space_group": "P-1", "property": "orbital make-up of the electronic states", "method": {"name": "r²SCAN+rVV10, with Löwdin's projections of the states", "program": "our DFT code", "known_error": "In our tests on 61 crystals, our DFT code and VASP agreed within 0.05 eV on a centre and 1 point on a share nine times in ten, but another choice of orbitals often changes a share by 10 to 60% of itself, and typically moves a centre by 0.1 eV, or by 0.3 for an early metal's d and 0.7 for a metal's p."}, "notes": ["Our DFT code projects the states on free atoms' orbitals, made orthogonal by Löwdin's method, and our own script averages over energy, so counts and shares are approximate.", "A shell's centre is the mean energy of the middle 80% of its filled states, over all its element's atoms, and its marks are the means around their 10% and 90% points. Its count includes its share of the bonds, so a formally empty shell has one too.", "Energies are from the valence-band top, and states are counted down to −12 eV. A shell may have gaps between its marks, so its centre is a mean and needn't be a level. Weight in a distant band can pull a mark far out, and the centre too.", "The shares of the highest filled and the lowest empty state are means over any states that are degenerate with them. Those within 0.3 eV can differ, since a flatter band nearby can outweigh that state.", "The rest of the states lies in shells that aren't named, such as most elements' outer s, or in no orbital, as between the atoms.", "The remaining notes are on the crystal's structure and ground state.", "In a crystal of molecules, the gap in r²SCAN+rVV10 was typically 35 to 45% narrower than by G₀W₀ in our tests."], "caution": "Some of these results are doubtful; see the notes after them.", "structure": {"cell": {"a": 7.046, "b": 8.838, "c": 10.374, "alpha": 85.51, "beta": 77.98, "gamma": 88.29}, "sites": [["C", "2i", -0.0004, 0.3175, 0.0811], ["C", "2i", 0.0739, 0.1722, 0.9168], ["C", "2i", 0.1493, 0.685, 0.9893], ["C", "2i", 0.1881, 0.0661, 0.8266], ["C", "2i", 0.274, 0.4081, 0.6357], ["C", "2i", 0.2952, 0.8243, 0.5269], ["C", "2i", 0.3065, 0.1068, 0.1916], ["C", "2i", 0.3309, 0.1946, 0.0574], ["C", "2i", 0.3416, 0.4524, 0.7442], ["C", "2i", 0.3584, 0.6827, 0.3245], ["C", "2i", 0.3921, 0.3185, 0.5471], ["C", "2i", 0.4241, 0.7265, 0.4335], ["C", "2i", 0.4746, 0.5931, 0.2354], ["H", "2i", 0.105, 0.0398, 0.7541], ["H", "2i", 0.1314, 0.4449, 0.6217], ["H", "2i", 0.2048, 0.1658, 0.266], ["H", "2i", 0.2214, 0.9609, 0.8807], ["H", "2i", 0.2531, -0.0072, 0.1882], ["H", "2i", 0.2171, 0.7185, 0.3069], ["H", "2i", 0.3258, 0.1153, 0.7744], ["H", "2i", 0.3412, 0.2847, 0.4622], ["H", "2i", 0.3999, 0.3034, 0.058], ["H", "2i", 0.4216, 0.1328, -0.0203], ["H", "2i", 0.4452, 0.0978, 0.2224], ["H", "2i", 0.4243, 0.5586, 0.1507], ["N", "2i", 0.0458, 0.5937, 0.82], ["N", "2i", 0.1024, 0.7763, 0.092], ["N", "2i", 0.1444, 0.2256, 0.0201], ["N", "2i", 0.2255, 0.5442, 0.8344], ["N", "2i", 0.2943, 0.5961, 0.9349], ["F", "2i", 0.1066, 0.7875, 0.5442], ["F", "2i", 0.3048, 0.9734, 0.4842], ["F", "2i", 0.3405, 0.8144, 0.6473]], "relaxed_in": "r²SCAN+rVV10", "starting_structure": "a measured one from the Crystallography Open Database"}, "values": {"filled_shells": {"C 2p": {"electrons_per_atom": 2.7, "centre_eV": -5.38, "lower_mark_eV": -9.9, "upper_mark_eV": -1.6}, "H 1s": {"electrons_per_atom": 0.7, "centre_eV": -5.58, "lower_mark_eV": -10.3, "upper_mark_eV": -3.3}, "N 2p": {"electrons_per_atom": 3.3, "centre_eV": -4.81, "lower_mark_eV": -10.2, "upper_mark_eV": -1.0}, "F 2p": {"electrons_per_atom": 5.1, "centre_eV": -6.24, "lower_mark_eV": -9.7, "upper_mark_eV": -4.4}}, "shares_within_0.3_eV_of_the_valence_band_top_percent": {"C 2p": 72, "N 2p": 24, "H 1s": 2, "F 2p": 1, "the rest": 1}, "shares_within_0.3_eV_of_the_conduction_band_bottom_percent": {"C 2p": 58, "N 2p": 35, "H 1s": 2, "F 2p": 1, "the rest": 3}, "shares_of_the_highest_filled_state_percent": {"C 2p": 73, "N 2p": 24, "F 2p": 1, "H 1s": 1, "the rest": 1}, "shares_of_the_lowest_empty_state_percent": {"C 2p": 58, "N 2p": 36, "H 1s": 2, "F 2p": 1, "the rest": 3}}, "ground_state": {"method": "r²SCAN+rVV10", "program": "our DFT code", "energy_above_hull_meV_per_atom": 320, "magnetic_order": "none"}, "notes_on_the_results": {"notes": ["What a shell has below the lowest energy that is counted, as in the 2s bands of N, O and F, is left out, so its count can be short. That limit may run through a band here, so the marks and centres of H 1s and N 2p may depend on it.", "The remaining notes are on the crystal's structure and ground state.", "Its volume ends 8% smaller than in the measured structure from which it began. The calculation leaves out thermal and zero-point expansion."]}, "run_times": {"this_property": ["Our DFT code, r²SCAN+rVV10 single point with density of states (66 atoms, 36 k-points, 336-point k-mesh for the density of states): 3.7 min on 16 vCPUs (Intel Xeon)."]}}